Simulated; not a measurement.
{"formula": "Ba2Zn2As2O", "space_group": "P6_3/mmc", "property": "relaxed structure and formation energy", "method": {"name": "r²SCAN", "program": "dft", "known_error": "On compounds other than oxides and halides in our tests, it missed measured formation enthalpies by 0.06 eV per atom and volumes by 1.6% on average. Its competing phases and elements may have used one too. Put on one zero, their energies agreed within 0.13 meV per atom in nine of ten, but about one magnetic run in fifty ended in another state."}, "notes": ["A learned potential took the relaxation's first steps, and DFT finished it. No distortion of lower symmetry was looked for, except any that an order of spins or orbitals brings, so the crystal may be unstable against one.", "The hull is built from a list of measured and predicted phases of these elements, in the same method. Most of those were relaxed by a learned potential and then loosely by DFT, which in a few left the potential's cell as it was.", "A label such as Ba1 counts that element's sites, in the structure's order.", "The formation energy is relative to bcc Ba, hcp Zn, black As (not its usual form) and O₂ molecules.", "Our list of phases has no other structure of this formula, so none was compared.", "The gap of an oxide of Zn, Cd, In or tetravalent Sn in r²SCAN is often half the real one."], "structure": {"cell": {"a": 4.395, "c": 19.473}, "sites": [["Ba", "2a", 0, 0, 0], ["Ba", "2b", 0, 0, 0.25], ["Zn", "4f", "1/3", "2/3", 0.1437], ["As", "4f", "1/3", "2/3", 0.6113], ["O", "2c", "1/3", "2/3", 0.25]], "relaxed_in": "r²SCAN", "before_relaxation": {"source": "a calculated one from the Open Quantum Materials Database", "space_group": "P6_3/mmc", "cell": {"a": 4.432, "c": 19.621}, "sites": [["Ba", "2a", 0, 0, 0], ["Ba", "2b", 0, 0, 0.25], ["Zn", "4f", "1/3", "2/3", 0.1426], ["As", "4f", "1/3", "2/3", 0.6104], ["O", "2c", "1/3", "2/3", 0.25]]}}, "values": {"formation_energy_eV_per_atom": -1.404, "energy_above_hull_meV_per_atom": 0, "cohesive_energy_eV_per_atom": 3.63, "band_gap_eV": 0.86, "gap_is_direct": true, "least_direct_gap_eV": 0.86, "density_g_per_cm3": 5.82, "volume_Å3_per_atom": 23.27, "magnetic_order": "none", "dimensions_of_bonding": 3, "is_polar": false, "nearest_neighbours_Å": {"Zn–O": 2.07, "Ba–O": 2.54, "Zn–As": 2.61, "Ba–As": 3.34}, "neighbours": {"Ba1": "6 As at 3.34 Å [BaAs₆ octahedron, angles 82 to 98°]", "Ba2": "3 O at 2.54 Å [BaO₃ trigonal plane]", "Zn": "1 O at 2.07 Å and 3 As at 2.61 Å [ZnOAs₃ tetrahedron, angles 104 to 114°]", "As": "3 Zn at 2.61 Å and 3 Ba at 3.34 Å", "O": "2 Zn at 2.07 Å (180° apart) and 3 Ba at 2.54 Å"}, "shortest_distances_of_other_pairs_Å": {"Ba–Zn": 3.27}, "lowest_mixture_of_other_formulas": [{"formula": "Ba3Zn2As2O2", "space_group": "R-3m", "share_of_atoms": 0.643, "formation_energy_eV_per_atom": -1.715, "structure_is_from": "our own calculations"}, {"formula": "BaZn2As2", "space_group": "Pnma", "share_of_atoms": 0.357, "formation_energy_eV_per_atom": -0.84, "structure_is_from": "the Materials Project"}], "energy_above_that_mixture_meV_per_atom": -1}, "notes_on_the_results": {"notes": ["Through its 6 As, Ba1 shares edges with 6 Ba and 6 Zn, and corners with 6 Zn. Through its 3 O, Ba2 shares corners with 6 Ba (Ba–O–Ba 120°) and 6 Zn. Through its 3 As and 1 O, Zn shares edges with 3 Ba, and corners with 6 Ba and 7 Zn (Zn–O/As–Zn 114 to 180°).", "The relaxed crystal is itself among the listed phases, one from OQMD.", "No moments survive from a start with parallel spins.", "The band gap is direct, at Γ."]}, "run_times": {"relaxation_and_ground_state": ["The learned potential PET-MAD, first guess at the structure, which DFT may not use (14 atoms): 12 s on 4 vCPUs (AMD EPYC).", "r²SCAN single point, 3 runs (14 atoms): from 18 s (54 k-points, spin-polarised) to 18 s (162 k-points) on 4 vCPUs (AMD EPYC), summing to 54 s.", "r²SCAN relaxation (14 atoms, 98 k-points, 5 steps): 10 s on 16 vCPUs (AMD EPYC).", "r²SCAN single point with band energies (14 atoms, 98 k-points, bands at 52 k-points): 13 s on 16 vCPUs (AMD EPYC).", "r²SCAN single point with band energies (14 atoms, 98 k-points, bands at 3 k-points): 15 s on 4 vCPUs (AMD EPYC).", "Together these used 12 vCPU-minutes."]}}